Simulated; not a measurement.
{"formula": "FeSc2SnO6", "space_group": "P1", "property": "electric field gradients and quadrupole couplings", "method": {"name": "r²SCAN+U (U = 2.5 eV on Fe)", "program": "dft", "known_error": "In our tests on 74 crystals, none a known magnet or with a U, 83 quadrupole couplings lay typically 10% from the measured ones, but small ones can be far off, and in four salts with nearly degenerate d orbitals Fe's Mössbauer splittings were mostly 1.6 to 3 times too large."}, "notes": ["The gradients are for atoms at rest. Vzz is the tensor's principal value of largest size. A coupling is the size of eQVzz/h, for the isotope's tabulated quadrupole moment Q (Stone, IAEA, INDC(NDS)-0833, 2021). A site's number counts its element's sites in the structure's order.", "Spin–orbit coupling is left out, which can move the gradients at and beside Sn. In our tests it moved some heavy elements' by next to nothing, and Bi's in Bi₂Se₃ by over half.", "The gradients are those of the magnetic state, whose order, uneven filling of the orbitals or slight distortion can give a site a gradient or an asymmetry that the structure's symmetry forbids. Where it makes a site's atoms differ, the largest is given. An NQR line leaves out the hyperfine field of that order, which would split it.", "The remaining notes are on the crystal's structure and ground state.", "In our tests on oxides, the gap in r²SCAN with a U missed measured ones by 0.5 eV on average, and was about as often too wide as too narrow.", "r²SCAN+U can choose the wrong magnetic order, or give one to a crystal that really has none."], "caution": "Some of these results are doubtful; see the notes after them.", "structure": {"cell": {"a": 5.304, "b": 5.328, "c": 5.647, "alpha": 117.23, "beta": 90.97, "gamma": 119.58}, "sites": [["Fe", "1a", 0, 0, 0], ["Sc", "1a", 0.2157, 0.4295, 0.6376], ["Sc", "1a", 0.7182, 0.4359, 0.1409], ["Sn", "1a", 0.5092, 0.0151, 0.5178], ["O", "1a", 0.1214, 0.5377, 0.3304], ["O", "1a", 0.322, 0.2213, 0.817], ["O", "1a", 0.4091, 0.2099, 0.3197], ["O", "1a", 0.6083, 0.9163, 0.8233], ["O", "1a", 0.8006, 0.9155, 0.331], ["O", "1a", 0.9067, 0.5001, 0.8161]], "relaxed_in": "r²SCAN+U (U = 2.5 eV on Fe)", "starting_structure": "a calculated one from the Alexandria database"}, "values": {"sites": {"Fe": {"Vzz_1e21_V_per_m2": 16.9, "asymmetry": 0.1}, "Sc1": {"Vzz_1e21_V_per_m2": 2.45, "asymmetry": 0.19, "Vzz_axis": "at 65° to its shortest bond (to O)", "isotope": "45Sc", "quadrupole_coupling_size_MHz": 13.0, "highest_NQR_line_MHz": 2.78}, "Sc2": {"Vzz_1e21_V_per_m2": 1.54, "asymmetry": 0.99, "isotope": "45Sc", "quadrupole_coupling_size_MHz": 8.17, "highest_NQR_line_MHz": 1.56}, "Sn": {"Vzz_1e21_V_per_m2": 3.36, "asymmetry": 0.43}, "O1": {"Vzz_1e21_V_per_m2": 6.5, "asymmetry": 0.2, "isotope": "17O", "quadrupole_coupling_size_MHz": 4.02, "highest_NQR_line_MHz": 1.2}, "O2": {"Vzz_1e21_V_per_m2": 4.69, "asymmetry": 0.17, "isotope": "17O", "quadrupole_coupling_size_MHz": 2.9, "highest_NQR_line_MHz": 0.866}, "O3": {"Vzz_1e21_V_per_m2": 6.18, "asymmetry": 0.22, "isotope": "17O", "quadrupole_coupling_size_MHz": 3.82, "highest_NQR_line_MHz": 1.14}, "O4": {"Vzz_1e21_V_per_m2": 4.36, "asymmetry": 0.22, "isotope": "17O", "quadrupole_coupling_size_MHz": 2.7, "highest_NQR_line_MHz": 0.802}, "O5": {"Vzz_1e21_V_per_m2": 6.43, "asymmetry": 0.2, "isotope": "17O", "quadrupole_coupling_size_MHz": 3.98, "highest_NQR_line_MHz": 1.18}, "O6": {"Vzz_1e21_V_per_m2": 4.9, "asymmetry": 0.11, "isotope": "17O", "quadrupole_coupling_size_MHz": 3.03, "highest_NQR_line_MHz": 0.907}}}, "ground_state": {"method": "r²SCAN+U", "program": "dft", "energy_above_hull_meV_per_atom": 44, "magnetic_order": "antiferromagnetic"}, "notes_on_the_results": {"notes": ["Where the asymmetry is near 1, Vzz's sign and axis say little.", "The remaining notes are on the crystal's structure and ground state.", "The lowest calculated mixture of competing phases rests on the fitted energy of Fe, with which that metal's compounds are usually off by 0.1 eV for each of its atoms, and seldom by over 0.3. Alloys and other metal-rich compounds of Fe are left out in r²SCAN+U, and one of them might lower the mixture.", "The electrons with a U may settle in several states, and this is the lowest that a search found in this cell."]}, "run_times": {"this_property": ["r²SCAN+U single point with electric field gradients (20 atoms, 196 k-points, spin-polarised): 74 s on 16 vCPUs (AMD EPYC)."]}}